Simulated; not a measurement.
{"formula": "Cs2B12Cl12", "space_group": "R-3", "property": "lattice thermal conductivity", "of": {"temperature_K": 300}, "method": {"name": "the phonons' Boltzmann equation with three-phonon, four-phonon and isotope scattering, and wave-like tunnelling between branches, on forces from r²SCAN", "program": "The DFT code, and phono3py 4.13, with our own scripts for the force constants, the four-phonon rates and the isotopes' scattering", "known_error": "In our test of r²SCAN near 300 K on 44 crystals that are bonded in three dimensions, it lay typically 13% above single crystals' measured values and 50% above polycrystals', and one in ten was off by a factor of 2. Our first tests had four-phonon rates from the quartic constants alone. With this record's method, on r²SCAN's or r²SCAN+rVV10's forces from the DFT code, 68 crystals' conductivities near 300 K lay a median of 12% above their measured values, and missed them by a factor of 1.3 on average. Most of those have no molecular ion."}, "notes": ["The crystal is taken as perfectly ordered, and any mixing of its elements on one kind of site, as in a solid solution, would usually lower the conductivity, and greatly if their masses differ widely.", "The conductivity is a mean over directions, for the perfect lattice as it is at 0 K, whether or not that survives to this temperature.", "The force constants were fitted to the forces in 48 randomly displaced supercells, with Born charges found by perturbation theory with r²SCAN.", "The strongest bonds set the cubic forces' share, which says little of a loosely held atom.", "The carriers' medians are weighted by the heat that each mode carries, and that of the free path needn't be the product of the other two. These medians follow whichever modes still carry the heat, so more scattering can raise them.", "Branches are counted from the lowest at each wavevector.", "The phonons' mesh has 75 wavevectors, and a listed mode's share of the heat is that of all its equivalent wavevectors together. The modes nearest Γ also stand for the longer waves that the mesh misses, so their shares, and those of the lowest frequencies, depend on the mesh. The four-phonon rates are sampled at random, so the lifetime and share of a mode that is scattered mostly that way can be far off.", "Tunnelling between branches is in the conductivity, and is left out of the shares of the heat and of the medians.", "An element's sites are numbered in the order in which the structure lists them.", "Wavevectors q are in the reciprocal axes of the conventional cell.", "The remaining notes are on the crystal's structure and ground state.", "The gap in r²SCAN is typically 20 to 30% too narrow, by our tests."], "values": {"conductivity_W_per_m_K": 0.18, "conductivity_by_axis_W_per_m_K": {"a": 0.2, "b": 0.2, "c": 0.14}, "isotopically_pure_conductivity_W_per_m_K": 0.18, "conductivity_in_100_nm_grains_W_per_m_K": 0.17, "conductivity_by_axis_within_one_100_nm_grain_W_per_m_K": {"a": 0.19, "b": 0.19, "c": 0.13}, "frequency_below_which_heat_is_carried_in_100_nm_grains_cm-1": {"50%": 19, "90%": 42}, "percent_of_heat_by_the_lowest_three_branches_in_100_nm_grains": 65, "lattice_thermal_diffusivity_mm2_per_s": 0.15, "isochoric_heat_capacity_MJ_per_m3_K": 1.21, "heat_carriers": {"median_free_path_nm": 4.8, "median_speed_km_per_s": 1.1, "median_lifetime_ps": 4.5, "percent_of_heat_capacity_that_carries_half_the_heat": 0.72}, "frequency_below_which_heat_is_carried_cm-1": {"50%": 19, "90%": 41}, "percent_of_heat_by_frequency_cm-1": {"0 to 10": 14, "10 to 20": 50, "20 to 30": 20, "30 to 40": 6, "40 to 50": 4, "50 to 60": 2, "over 60": 4}, "percent_of_heat_by_branch": {"1": 22, "2": 24, "3": 21, "4": 4, "5": 8, "6": 4, "7 to 156": 16}, "modes_that_carry_the_most_heat": [{"branch": 3, "at": "q = (1/5, 0, 0)", "equivalent_wavevectors": 6, "frequency_cm-1": 19, "speed_km_per_s": 2.1, "lifetime_ps": 4.6, "percent_of_heat": 10.3}, {"branch": 2, "at": "q = (1/5, 0, 0)", "equivalent_wavevectors": 6, "frequency_cm-1": 10, "speed_km_per_s": 1.4, "lifetime_ps": 8.7, "percent_of_heat": 8.5}, {"branch": 1, "at": "q = (1/5, 0, 0)", "equivalent_wavevectors": 6, "frequency_cm-1": 9, "speed_km_per_s": 1.2, "lifetime_ps": 9.7, "percent_of_heat": 7.0}, {"branch": 3, "at": "q = (0, 0, 1)", "equivalent_wavevectors": 2, "frequency_cm-1": 13, "speed_km_per_s": 1.6, "lifetime_ps": 9.5, "percent_of_heat": 4.6}, {"branch": 1, "at": "q = (0, 1/5, 1)", "equivalent_wavevectors": 6, "frequency_cm-1": 12, "speed_km_per_s": 1.1, "lifetime_ps": 6.1, "percent_of_heat": 3.5}, {"branch": 2, "at": "q = (1/5, 0, 1)", "equivalent_wavevectors": 6, "frequency_cm-1": 14, "speed_km_per_s": 1.1, "lifetime_ps": 6.1, "percent_of_heat": 3.5}, {"branch": 2, "at": "q = (0, 0, 1)", "equivalent_wavevectors": 2, "frequency_cm-1": 9, "speed_km_per_s": 1.2, "lifetime_ps": 14, "percent_of_heat": 3.4}, {"branch": 1, "at": "q = (0, 0, 1)", "equivalent_wavevectors": 2, "frequency_cm-1": 9, "speed_km_per_s": 1.2, "lifetime_ps": 14, "percent_of_heat": 3.4}], "heat_capacity_weighted_anharmonic_linewidth_percent_of_frequency": 2.7, "cubic_forces_at_classical_thermal_displacements_percent_of_harmonic": 15, "four_phonon_percent_of_heat_carrying_phonons_scattering": 20, "tunnelling_percent_of_conductivity": 45}, "structure": {"cell": {"a": 9.601, "c": 45.964}, "sites": [["Cs", "6c", 0, 0, 0.1266], ["Cs", "6c", 0, 0, 0.2902], ["B", "18f", 0.0214, 0.1166, 0.5294], ["B", "18f", 0.0301, 0.911, 0.9707], ["B", "18f", 0.0349, 0.1876, 0.493], ["B", "18f", 0.0484, 0.8556, 0.007], ["Cl", "18f", 0.0188, 0.7383, 0.1818], ["Cl", "18f", 0.0359, 0.2715, 0.6518], ["Cl", "18f", 0.0436, 0.2409, 0.5601], ["Cl", "18f", 0.0619, 0.8169, 0.9397]], "relaxed_in": "r²SCAN", "starting_structure": "a calculated one from the Materials Project"}, "ground_state": {"method": "r²SCAN", "program": "dft", "energy_above_hull_meV_per_atom": 0, "magnetic_order": "none"}, "notes_on_the_results": {"notes": ["The isotopes' scattering is by Tamura's formula, with each atom's density of modes from our own sum over 6,410 wavevectors, in place of phono3py's widths.", "The four-phonon rates are our own sum of the golden rule. Beside the quartic constants, their amplitude has the cubic ones in second order, which cancel much of the quartic term where stiff bonds swing.", "Resonances, which the three-phonon rates already count, are subtracted from the four-phonon ones, and a rate that then falls below zero is set to zero.", "The tunnelling is calculated without the isotopes' widths, since Tamura's formula overstates those in this crystal's very narrow bands.", "The mean conductivity may not be converged, since in the relaxation-time approximation it changes by 11% between a coarser mesh of phonons and this one.", "The values by direction may not be converged either, since the mesh of phonons has only 75 wavevectors.", "The conductivity would be 16% higher without four-phonon scattering, and 1% lower in the relaxation-time approximation.", "Our own correction for the longest sound waves, which phono3py's mesh samples poorly, gives 12% of the conductivity.", "The grains' walls are taken to scatter every phonon. The conductivity in grains includes 0.08 W/(m K) of tunnelling, which was calculated again with the walls' scattering added to the modes' widths. The values by axis within one grain include tunnelling.", "Tunnelling isn't calculated again for the mean values without four-phonon scattering and with one isotope of each element, but is held at 0.08 W/(m K).", "By the fitted force constants, the lowest optical mode at Γ is 21 cm⁻¹, moving the atoms mostly perpendicular to c, with 47% of its kinetic energy on Cl (14% on Cl1 and 14% on Cl3), 38% on Cs (24% on Cs2 and 14% on Cs1) and 15% on B; and the lowest mode of the waves that double the cell, at q = (0, 0, 3/2), is 13 cm⁻¹, moving the atoms mostly perpendicular to c, with 53% of its kinetic energy on Cl (25% on Cl1 and 25% on Cl3), 31% on Cs (31% on Cs1) and 15% on B. Under 40 cm⁻¹ the fit can be off by tens of cm⁻¹, and can hide a weak instability. A mode can be low because its atoms are heavy, so these shares needn't show which atom is held most loosely.", "A separate calculation of its harmonic spectrum, by frozen waves, found no imaginary mode at its own wavevectors."]}, "run_times": {"this_property": ["Drawing of randomly displaced supercells: 5 s on 4 vCPUs (AMD EPYC).", "r²SCAN single point, 52 runs: from 8 s (156 atoms, 1 k-point) to 94 s (260 atoms, 2 k-points) on 16 vCPUs, summing to 29 min.", "r²SCAN DFPT permittivity and Born charges with their ground state (52 atoms, 16 k-points, further k-points of its own for the field's response): 26 s on 16 vCPUs (AMD EPYC).", "phono3py and our own script, phonon Boltzmann transport with three-phonon scattering and randomly sampled four-phonon processes, after a fit of force constants to given forces (52 atoms, 75 three-phonon q-points): 18 min on 16 vCPUs (AMD EPYC).", "Together these used 13 vCPU-hours."]}}